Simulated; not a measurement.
{"formula": "NiInGaF6", "space_group": "P312", "property": "lattice thermal conductivity", "of": {"temperature_K": 300}, "method": {"name": "the phonons' Boltzmann equation with three-phonon, four-phonon and isotope scattering but none by spins, and wave-like tunnelling between branches, on forces from r²SCAN+U", "program": "The DFT code, phono3py 4.13 and FourPhonon 1.3, with our own scripts for the force constants", "known_error": "In our test of r²SCAN near 300 K on 7 crystals with such strongly damped phonons, it was typically a factor of 1.4 from the measured value, and mostly too low. None of those was a metal or a magnet, or held hydrogen."}, "notes": ["The crystal is taken as perfectly ordered, and any mixing of its elements on one kind of site, as in a solid solution, would usually lower the conductivity, and greatly if their masses differ widely.", "The conductivity is a mean over directions, for the perfect lattice as it is at 0 K, whether or not that survives to this temperature.", "The force constants were fitted to the forces in 158 randomly displaced supercells, with Born charges found by perturbation theory with PBEsol+U, on the crystal as relaxed in that, with a U of 6.2 eV on Ni.", "The forces are those of the ferromagnetic state that was calculated, at 0 K. Heat that the spins carry is left out, and so is their scattering of phonons. That scattering would lower the lattice's part, above all where the spins are disordered. In our test at 300 K, MnF₂, MnO and MnTe, and NiO and Fe₂O₃ with a U, came out at 0.7 to 1.4 times their measured conductivities, but Cr₂O₃ at 3.4 times.", "The strongest bonds set the cubic forces' share, which says little of a loosely held atom.", "The carriers' medians are weighted by the heat that each mode carries, and that of the free path needn't be the product of the other two. These medians follow whichever modes still carry the heat, so more scattering can raise them.", "The carriers' speed along a direction is only its part that way, and the figures that name no direction are of the mean.", "Branches are counted from the lowest at each wavevector.", "The phonons' mesh has 1,089 wavevectors, and a listed mode's share of the heat is that of all its equivalent wavevectors together. The modes nearest Γ also stand for the longer waves that the mesh misses, so their shares, and those of the lowest frequencies, depend on the mesh. The four-phonon rates are sampled at random, so the lifetime and share of a mode that is scattered mostly that way can be far off.", "Tunnelling between branches is in the conductivity, and is left out of the shares of the heat and of the medians.", "The heat capacity and the diffusivity too are the vibrations' alone.", "Wavevectors q are in the reciprocal axes of the conventional cell.", "The remaining notes are on the crystal's structure and ground state.", "In our tests on five chlorides and bromides, the gap in r²SCAN with a U was up to 1.5 eV too narrow. We have tested no fluoride, whose gap may be several eV too narrow.", "r²SCAN+U can choose the wrong magnetic order, or give one to a crystal that really has none."], "caution": "Some of these results are doubtful; see the notes after them.", "values": {"conductivity_W_per_m_K": 1.3, "conductivity_by_axis_W_per_m_K": {"a": 1.7, "b": 1.7, "c": 0.43}, "isotopically_pure_conductivity_W_per_m_K": 1.3, "conductivity_in_100_nm_grains_W_per_m_K": 1.2, "conductivity_by_axis_within_one_100_nm_grain_W_per_m_K": {"a": 1.6, "b": 1.6, "c": 0.41}, "frequency_below_which_heat_is_carried_in_100_nm_grains_cm-1": {"50%": 112, "90%": 232}, "percent_of_heat_by_the_lowest_three_branches_in_100_nm_grains": 26, "lattice_thermal_diffusivity_mm2_per_s": 0.56, "isochoric_heat_capacity_MJ_per_m3_K": 2.26, "heat_carriers": {"median_free_path_nm": 2.6, "median_speed_km_per_s": 1.8, "median_lifetime_ps": 1.4, "percent_of_heat_capacity_that_carries_half_the_heat": 6.3}, "heat_carriers_along_the_best_direction": {"median_speed_km_per_s": 1.5, "median_lifetime_ps": 1.4, "percent_of_heat_capacity_that_carries_half_the_heat": 3.8}, "heat_carriers_along_the_worst_direction": {"median_speed_km_per_s": 1.0, "median_lifetime_ps": 2.4, "percent_of_heat_capacity_that_carries_half_the_heat": 0.86}, "frequency_below_which_heat_is_carried_cm-1": {"50%": 102, "90%": 230}, "percent_of_heat_by_frequency_cm-1": {"0 to 50": 28, "50 to 100": 20, "100 to 150": 20, "150 to 200": 10, "200 to 250": 13, "250 to 300": 4, "300 to 350": 1, "over 350": 4}, "percent_of_heat_by_branch": {"1": 8, "2": 9, "3": 12, "4": 4, "5": 7, "6": 11, "7 to 27": 48}, "modes_that_carry_the_most_heat": [{"branch": 3, "at": "q = (1/11, 0, 0)", "equivalent_wavevectors": 6, "frequency_cm-1": 29, "speed_km_per_s": 4.1, "lifetime_ps": 10, "percent_of_heat": 5.3}, {"branch": 3, "at": "q = (1/11, 0, 1/9)", "equivalent_wavevectors": 12, "frequency_cm-1": 33, "speed_km_per_s": 3.5, "lifetime_ps": 4.8, "percent_of_heat": 2.9}, {"branch": 2, "at": "q = (1/11, 0, 0)", "equivalent_wavevectors": 6, "frequency_cm-1": 15, "speed_km_per_s": 2.1, "lifetime_ps": 20, "percent_of_heat": 2.7}, {"branch": 1, "at": "q = (1/11, 0, 1/9)", "equivalent_wavevectors": 12, "frequency_cm-1": 16, "speed_km_per_s": 1.9, "lifetime_ps": 10, "percent_of_heat": 1.9}, {"branch": 2, "at": "q = (1/11, 0, 1/9)", "equivalent_wavevectors": 12, "frequency_cm-1": 17, "speed_km_per_s": 1.8, "lifetime_ps": 10, "percent_of_heat": 1.6}, {"branch": 1, "at": "q = (1/11, 0, 2/9)", "equivalent_wavevectors": 12, "frequency_cm-1": 22, "speed_km_per_s": 1.9, "lifetime_ps": 5.5, "percent_of_heat": 0.8}, {"branch": 7, "at": "q = (4/11, 0, 4/9)", "equivalent_wavevectors": 12, "frequency_cm-1": 120, "speed_km_per_s": 3.3, "lifetime_ps": 2.0, "percent_of_heat": 0.8}, {"branch": 2, "at": "q = (2/11, −1/11, 1/9)", "equivalent_wavevectors": 6, "frequency_cm-1": 23, "speed_km_per_s": 1.8, "lifetime_ps": 10, "percent_of_heat": 0.7}], "heat_capacity_weighted_anharmonic_linewidth_percent_of_frequency": 5.6, "that_linewidth_without_four_phonon_scattering_percent": 2.6, "cubic_forces_at_classical_thermal_displacements_percent_of_harmonic": 20, "four_phonon_percent_of_heat_carrying_phonons_scattering": 29, "tunnelling_percent_of_conductivity": 22}, "structure": {"cell": {"a": 5.212, "c": 6.013}, "sites": [["Ni", "1a", 0, 0, 0], ["In", "1d", "1/3", "2/3", 0.5], ["Ga", "1e", "2/3", "1/3", 0], ["F", "6l", 0.3492, 0.0475, 0.8231]], "relaxed_in": "r²SCAN+U (U = 2.4 eV on Ni)", "starting_structure": "a calculated one from the Alexandria database"}, "ground_state": {"method": "r²SCAN+U", "program": "dft", "energy_above_hull_meV_per_atom": 99, "magnetic_order": "ferromagnetic", "kind_of_order_is_decided_in_this_method": false}, "notes_on_the_results": {"notes": ["The conductivity would be 55% higher without four-phonon scattering, and 1% higher in the relaxation-time approximation.", "Our own correction for the longest sound waves, which phono3py's mesh samples poorly, gives 5% of the conductivity.", "The grains' walls are taken to scatter every phonon. The conductivity in grains includes 0.29 W/(m K) of tunnelling, which was calculated again with the walls' scattering added to the modes' widths. The values by axis within one grain include tunnelling.", "Tunnelling isn't calculated again for the mean values without four-phonon scattering and with one isotope of each element, but is held at 0.28 W/(m K).", "By the fitted force constants, the lowest optical mode at Γ is 51 cm⁻¹, moving the atoms mostly along c, with 67% of its kinetic energy on In and 23% on F; and the lowest mode of the waves that double the cell, at A, is 34 cm⁻¹, moving the atoms mostly perpendicular to c, with 48% of its kinetic energy on F, 28% on Ga and 24% on Ni. Under 40 cm⁻¹ the fit can be off by tens of cm⁻¹, and can hide a weak instability. A mode can be low because its atoms are heavy, so these shares needn't show which atom is held most loosely.", "At 300 K its phonons are strongly damped. Heat then also shifts their frequencies, which is left out, and can change the value by a third or more.", "A separate calculation of its harmonic spectrum, by frozen waves, found no imaginary mode at its own wavevectors.", "The remaining notes are on the crystal's structure and ground state.", "The lowest calculated mixture of competing phases rests on the fitted energy of Ni, with which that metal's compounds are usually off by 0.1 eV for each of its atoms, and seldom by over 0.3. Alloys and other metal-rich compounds of Ni are left out in r²SCAN+U, and one of them might lower the mixture.", "The magnetic order is undecided, since the lowest states are too close to rank with confidence.", "The gap depends on the order: in r²SCAN+U and on the same k-points, another state, with opposed spins and no net moment, has a gap that is 0.16 eV wider."]}, "run_times": {"this_property": ["Drawing of randomly displaced supercells: 2 s on 4 vCPUs (Intel Xeon).", "r²SCAN+U single point, 90 runs (spin-polarised): from 11 s (36 atoms, 2×2×2 k-mesh) to 23 s (45 atoms, 12 k-points) on 16 vCPUs (AMD EPYC), summing to 23 min.", "r²SCAN+U single point, 72 runs (spin-polarised): from 14 s (27 atoms, 6 k-points) to 43 s (45 atoms, 4 k-points) on 4 vCPUs (AMD EPYC), summing to 34 min.", "PBEsol+U single point (9 atoms, 81 k-points, spin-polarised): 10 s on 4 vCPUs (AMD EPYC).", "PBEsol+U relaxation (9 atoms, 81 k-points, spin-polarised, 7 steps): 18 s on 4 vCPUs (AMD EPYC).", "PBEsol+U relaxation (9 atoms, 7×7×7 k-mesh, spin-polarised, 2 steps): 9 s on 16 vCPUs (AMD EPYC).", "PBEsol+U single point with band energies, 3 runs (9 atoms, 7×7×7 k-mesh, spin-polarised): from 18 s (bands at 28 k-points) to 29 s (bands at 63 k-points) on 4 vCPUs (AMD EPYC), summing to 73 s.", "PBEsol+U DFPT permittivity and Born charges with their ground state (9 atoms, 81 k-points, further k-points of its own for the field's response, spin-polarised): 23 s on 16 vCPUs (AMD EPYC).", "phono3py and FourPhonon, phonon Boltzmann transport with three-phonon scattering and randomly sampled four-phonon processes, after a fit of force constants to given forces (9 atoms, 1,089 three-phonon q-points): 4.7 min on 16 vCPUs (Intel Xeon).", "Together these used 9.9 vCPU-hours."]}}